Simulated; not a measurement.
{"formula": "SrMgZnAl2", "space_group": "Imm2", "property": "electric field gradients and quadrupole couplings", "method": {"name": "r²SCAN", "program": "dft", "known_error": "In our tests on 74 crystals, 83 quadrupole couplings of various elements lay typically 10% from the measured ones, and within 25% four times in five, though small ones can be far off."}, "caution": "Some of these results are doubtful; see the notes after them.", "values": {"sites": null}, "structure": {"cell": {"a": 4.398, "b": 4.477, "c": 11.551}, "sites": [["Sr", "2a", 0, 0, 0], ["Mg", "2b", 0, 0.5, 0.246], ["Zn", "2a", 0, 0, 0.61], ["Al", "2a", 0, 0, 0.3885], ["Al", "2b", 0, 0.5, 0.7465]], "relaxed_in": "r²SCAN", "starting_structure": "a calculated one from the Alexandria database"}, "ground_state": {"method": "r²SCAN", "program": "dft", "energy_above_hull_meV_per_atom": 15, "magnetic_order": "none"}, "notes_on_the_results": {"notes": ["The gradients are for atoms at rest. Vzz is the tensor's principal value of largest size, in 10²¹ V/m², and η its asymmetry. C_Q is the size of eQVzz/h, for ²⁷Al, which has spin 5/2 and Q = +146.6 mb (Stone, IAEA, INDC(NDS)-0833, 2021). A site's number counts its element's sites in the structure's order. None is given as a value, since a gradient at Al didn't settle.", "The gradient at Al1 didn't settle, since its Vzz of about −0.22 changes by 0.08 on a coarser mesh of k-points.", "At Al2, Vzz = +0.61 along b and η = 0.24, so ²⁷Al has C_Q = 2.17 MHz and its highest NQR line at 0.643 MHz. A coarser mesh of k-points changes it by 9%.", "By Löwdin's projections, Al2's p orbital along the axis of Vzz holds 1.01 electrons, and the two across it 0.89 each on average. These counts move charge from anions to cations, so they compare only between sites with like neighbours, and to about 0.03 electron. In our tests an imbalance of under 0.2 electron followed the gradient poorly.", "Vzz at other sites: Sr +2.76, Mg −0.60, Zn +2.21.", "At another element's site that isn't called unsure, a coarser mesh of k-points may change the gradient by up to a quarter, or by 0.04 × 10²¹ V/m² where it is small."]}, "run_times": {"this_property": ["r²SCAN single point with electric field gradients (5 atoms, 3,600 k-points): 16 s on 16 vCPUs (AMD EPYC).", "r²SCAN single point with electric field gradients (5 atoms, 1,600 k-points): 24 s on 4 vCPUs (AMD EPYC).", "r²SCAN single point (5 atoms, 864 k-points): 20 s on 4 vCPUs (AMD EPYC).", "Together these used 7.2 vCPU-minutes."]}}